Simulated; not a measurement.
{"formula": "Cu2CdSiTe2Se2", "space_group": "Fmm2", "property": "surface energy and band edges", "of": {"face": "(1 1 1)", "terminations": ["half a plane of Cd, with Se at 0.82 Å beneath it as cut", "half a plane of Cd, with Te at 0.65 Å beneath it as cut"]}, "method": {"name": "r²SCAN+rVV10 on a slab, with HSE06 for the band edges that are marked so", "program": "dft", "known_error": "In our tests on ten faces, ionisation energies were on average 0.4 eV off in HSE06 and 0.8 in r²SCAN, and up to 1.1 and 1.7 too low (MgO), and seven faces' affinities 0.3 and 0.4 eV off on average, and up to 0.9 and 1.2; the surface energy is untested."}, "notes": ["The cut leaves half of one plane on each side, and a face that ends in a whole plane can have very different values.", "The cut breaks 2.6 Cd–Se (2.70 Å), 2.6 Cd–Te (2.79 Å), 2.6 Cu–Se (2.42 Å) and 2.6 Cu–Te (2.55 Å) bonds per nm², for the two new faces together.", "The slab's two sides differ, so its energy and stress are their means, and any pair of numbers is in the order of the terminations.", "The slab is bare and stoichiometric. A learned potential (PET-OMat) chose its cut and starting positions, from which r²SCAN+rVV10 relaxed it, with its middle held. A reconstruction may have been missed.", "The values leave out spin–orbit coupling.", "The remaining notes are on the crystal's structure and ground state.", "r²SCAN+rVV10 puts Cu's and Ag's filled d levels too high, so such a compound's gap is typically 0.6 to 1.1 eV too narrow, and can close."], "caution": "Some of these results are doubtful; see the notes after them.", "values": {"mean_surface_energy_J_per_m2": 0.5, "ionisation_energy_eV": [5.1, 4.45], "electron_affinity_eV": [4.53, 3.87], "ionisation_energy_hse06_eV": [5.51, 4.81], "electron_affinity_hse06_eV": [4.33, 3.63], "mean_tensile_surface_stress_averaged_over_directions_N_per_m": 0.5, "outer_atoms_move_out_from_slab_middle_A": [{"Cd": -1.6}, {"Cd": -0.6}]}, "structure": {"cell": {"a": 8.347, "b": 8.419, "c": 11.27}, "sites": [["Cu", "8b", 0.25, 0.25, 0], ["Cd", "4a", 0, 0, 0.2271], ["Si", "4a", 0, 0, 0.7296], ["Te", "8c", 0, 0.2308, 0.8715], ["Se", "8d", 0.2215, 0, 0.6047]], "relaxed_in": "r²SCAN+rVV10", "starting_structure": "a calculated one from the Open Quantum Materials Database", "slab": {"atoms": 64, "thickness_A": 21.0, "surface_cell": {"a": 7.01, "b": 10.96, "gamma": 100.8}}}, "ground_state": {"method": "r²SCAN+rVV10", "program": "dft", "energy_above_hull_meV_per_atom": 32, "magnetic_order": "none"}, "notes_on_the_results": {"notes": ["Relaxing moves Cd atoms by up to 2.2 Å, so the values are of a face that has rearranged, and may no longer end as it was cut."]}, "run_times": {"this_property": ["The learned potential PET-OMat, first guess at the structure, which DFT may not use (8 atoms): 11 s on 4 vCPUs (AMD EPYC).", "The learned potential PET-OMat, screening and relaxations of candidate slabs, 4 runs (at most 128 atoms): from 43 s (1 face) to 5.2 min (13 faces) on 16 vCPUs (AMD EPYC), summing to 9.0 min.", "r²SCAN+rVV10 single point, 19 runs: from 23 s (8 atoms, 1,024 k-points) to 9.8 min (96 atoms, 25 k-points, cell with vacuum) on 16 vCPUs (Intel Xeon), summing to 46 min.", "r²SCAN+rVV10 single point, 6 runs: from 22 s (8 atoms, 128 k-points) to 1.7 min (16 atoms, 84 k-points) on 4 vCPUs, summing to 5.3 min.", "r²SCAN+rVV10 relaxation in a fixed cell, 6 runs (cell with vacuum): from 68 s (24 atoms, 16 k-points, 6 steps) to 6.0 min (64 atoms, 12 k-points, 6 steps) on 16 vCPUs (Intel Xeon), summing to 17 min.", "r²SCAN+rVV10 single point with band energies, 3 runs (cell with vacuum): from 84 s (40 atoms, 16 k-points, bands at 20 k-points) to 3.2 min (48 atoms, 15 k-points, bands at 22 k-points) on 16 vCPUs (Intel Xeon), summing to 7.7 min.", "r²SCAN+rVV10 single point with band energies, 2 runs (8 atoms, bands at 1 k-point): 15 s (75 k-points) and 20 s (5×5×5 k-mesh) on 4 vCPUs (Intel Xeon).", "HSE06 single point with band energies (8 atoms, 75 k-points, bands at 1 k-point): 29 s on 16 vCPUs (Intel Xeon).", "HSE06 single point, 3 runs (cell with vacuum): from 2.5 min (24 atoms, 9 k-points) to 6.4 min (48 atoms, 6 k-points) on 16 vCPUs (Intel Xeon), summing to 12 min.", "Together these used 25 vCPU-hours.", "These runs were for 6 cuts of its faces together."]}}